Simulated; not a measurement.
{"formula": "TbAl3(BO3)4", "space_group": "R32", "property": "large polarons", "method": {"name": "r²SCAN, by Fröhlich's model and Feynman's solution of it, from the band masses, the Born charges and the vibrations at Γ", "program": "our DFT code", "known_error": "In our tests on six simple semiconductors and halides, the electrons' coupling lay within 20% of the value that follows from measurements in five (listed by Devreese, arXiv:cond-mat/0004497) and was half of it in CuCl (whose measured phonon we took from memory), and holes, edges of d or f bands and compounds of Pb, Bi or Po weren't tested; none of those tests used our PAW files with 4f in the core."}, "notes": ["With 4f held in the core, the band edges are those of the other electrons, and the real crystal may have a 4f level between them.", "Masses are in electron masses, at the polar phonons' energy from each band edge, and α is the Fröhlich coupling. The model leaves out short-range forces, which can trap a carrier whatever its α.", "Here k is in the reciprocal vectors of the cell that is given.", "The remaining notes are on the crystal's structure and ground state.", "Tb is calculated as trivalent, with its 4f electrons held in the core, so their moment and levels are left out. Its PAW file is pslibrary's, regenerated with an added f projector that was set by agreement with VASP.", "Tb's filled 4f level can really lie above the anions' bands, and narrow the gap greatly.", "The gap in r²SCAN is usually too narrow, unless a real 4f level lies inside it."], "structure": {"cell": {"a": 9.291, "c": 7.231}, "sites": [["Tb", "3a", 0, 0, 0], ["Al", "9d", 0.5558, 0, 0], ["B", "3b", 0, 0, 0.5], ["B", "9e", 0.4428, 0, 0.5], ["O", "9e", 0.5912, 0, 0.5], ["O", "9e", 0.8512, 0, 0.5], ["O", "18f", 0.0332, 0.2175, 0.1885]], "relaxed_in": "r²SCAN", "starting_structure": "a measured one from the Crystallography Open Database"}, "values": {"electron_frohlich_coupling": 6.03, "electron_polaron_binding_meV": null, "electron_polaron_mass_m_e": null, "hole_frohlich_coupling": null, "hole_polaron_binding_meV": null, "hole_polaron_mass_m_e": null, "mean_longitudinal_polar_phonon_meV": 68}, "ground_state": {"method": "r²SCAN", "program": "our DFT code", "energy_above_hull_meV_per_atom": 0, "magnetic_order_without_4f_moments": "none"}, "notes_on_the_results": {"notes": ["ε∞ is 3.09 and ε₀ is 10.4, and 1/ε∞ − 1/ε₀, as a mean over directions, is 0.227. The longitudinal polar modes that screen most lie between 14 and 180 meV. One mean stands for them only roughly.", "Electrons, at a point near k = (0.03, 0, 0.56): the conductivity mass is 2.5, and α uses ⟨√m⟩² = 3.1. Summed over the polar modes, α is 6.03, and with a mean phonon of 70 meV the length √(ħ/2mω) is 4.2 Å. The polaron is bound by 473 meV, and its mass is 82. With the band's anisotropy, the coupling is taken to add to the polaron's mass as α = 8.03 would in a round band. By direction and band, the masses run from about 1.2 to 6.8 or more, so one mass stands for them only roughly. The polaron's binding and mass count as no value, since so strongly coupled a carrier may well trap itself and hop, which a large polaron's model doesn't describe.", "Holes, at the zone-boundary point k = (0, 1, 0.5): the conductivity mass is 18, and α uses ⟨√m⟩² = 24. Summed over the polar modes, α is 17.52, and with a mean phonon of 67 meV the length √(ħ/2mω) is 1.5 Å. The polaron is bound by 2380 meV, and its mass is 33000. The polaron's binding and mass are unsure, since so strongly coupled a carrier may well trap itself and hop, which a large polaron's model doesn't describe. None of these numbers for the holes counts as a value, since their band is so far from a parabola that the fitted conductivity mass may be far too light, and since in r²SCAN another valley at the zone-boundary point k = (0.5, 0.5, 0), or a flat stretch of the band, lies within 0.05 eV of their edge, and the model leaves that out."]}, "run_times": {"this_property": ["Our DFT code, r²SCAN DFPT Γ-point phonons, permittivity and Born charges with their ground state (20 atoms, 4×4×4 k-mesh): 11 min on 4 vCPUs (AMD EPYC 9R45).", "Our DFT code, r²SCAN single point with band energies, 2 runs (20 atoms, 4×4×4 k-mesh): 9 s (bands at 204 k-points) and 9 s (bands at 56 k-points) on 16 vCPUs (AMD EPYC).", "Our DFT code, r²SCAN single point with band energies, 4 runs (20 atoms, 4×4×4 k-mesh): from 10 s (bands at 1 k-point) to 16 s (bands at 21 k-points) on 4 vCPUs, summing to 50 s.", "Together these used 54 vCPU-minutes."]}}